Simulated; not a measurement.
{"material": "amorphous Al₀.₇Si₀.₃O₁.₆₅ on Ge", "family": "amorphous insulators on silicon, germanium and other cubic channels", "design": {"channel": "Ge", "host": "Al", "guest": "Si", "share": 0.3, "nitrogen": 0}, "what": "one periodic stack of amorphous Al₀.₇Si₀.₃O₁.₆₅ and Ge(001), with two interfaces", "formula": "Al40Ge88O110Si17", "method": "A stack is periodic, with two abrupt interfaces on Ge(001), and has no native oxide, interlayer, hydrogen or fixed charge. The insulator has just enough extra anions to take the electrons of the faces' cut bonds. The insulator was melted and quenched between the faces by the learned potential PET-MAD, with every mass set to 25 u, under restraints that keep the channel whole, its back bonds free of anions, the anions apart and the film unpolarised. Then r²SCAN relaxed it for up to about eight steps at one k-point, with the channel's inner planes held, and lined up the two sides by the potentials at their atoms. The insulator's edges are medians over 6 cells of the glass alone, which PET-MAD quenched and r²SCAN relaxed. They are from PBE0 with 1/ε∞ of exact exchange, in one snapshot of PET-MAD's zero-point and 300 K vibrations. The channel's edges are HSE06's at r²SCAN's lattice, with the valence edge raised as spin–orbit coupling raises r²SCAN's. The code is our DFT code, but for the channel's lattice and spin–orbit shift and the glass's ε∞, which are VASP's.", "check_against_measurements": {"summary": "This method failed its check, against internal photoemission from one group on 12 channels and photoemission from seven groups on silicon. Between channels, a change in the insulator's conduction edge over the channel's valence edge was 0.68 eV off (root mean square), where 0.5 was allowed and predicting no change gives 0.70. A change of insulator was 0.69 eV off for electrons, against 0.64, and 0.87 for holes, against 0.92. Without silica, both were about twice as far off as predicting no change. Against internal photoemission, the conduction edges of insulators other than silica lay 0.5 eV too low on silicon, on average, and 0.5 eV too high on germanium. Barriers for holes were 0.7 eV too high on average, and Al₂O₃'s and HfO₂'s on silicon 0.9 to 2.3 eV too high. Nine of the alloy channels weren't compared, SiGe among them. The channel's gap, which the barrier for electrons subtracts, is unchecked, as are the density, the permittivity and the bonds.", "properties": {}}, "caveats": ["The potential feels no long-range field, and it sets where the ions near the interface end up, and so the interface's dipole. Melting eight pairs again in r²SCAN moved their mean barriers by up to 0.7 eV, and the standard errors leave that out.", "A stack has a gap if r²SCAN gives it over 0.3 eV at its one k-point. The others are averaged in, and the mean is unsound if they are the majority.", "By our own rule, a cell is partly crystallised if its cations' strongest Bragg peak is over half a perfect crystal's. Glassy ones have 0.15 to 0.4 of it, and some lie between.", "The hybrid's gaps of these glasses can miss those of real films by about 2 eV either way. Silica's is 9.9 eV against a measured 8.9 (Afanas'ev and Stesmans, 2000)."], "against_photoemission": "This very pair wasn't compared. In the check's Al₂O₃ on Ge, the insulator's conduction edge over the channel's valence edge is 0.58 eV above one group's measured value, and the barrier for holes is 0.48 eV above what follows from that group's gap of the insulator. This design may miss by another amount.", "this_stack": {"electron_barrier_ev": 3.322, "hole_barrier_ev": 3.922, "r2scan_gap_at_one_k_point_ev": 0.554}, "mean_of_all_stacks": {"electron_barrier_ev": 3.551, "hole_barrier_ev": 3.696, "percent_with_a_gap": 90.0}, "partly_crystallised": false, "strongest_bragg_peak_of_the_cations": 0.273, "mean_atom_of_the_channel_faces": {"bonds_to_insulator_anions": 2.062, "bonds_to_insulator_cations": 0.188, "bonds_along_the_face": 0.0, "share_with_under_four_bonds": 0.062}, "largest_force_left_ev_angstrom": 0.135, "quench_ps": 13.8, "structure_from_learned_potential": {"lattice_angstrom": [[11.361, 0.0, 0.0], [0.0, 11.361, 0.0], [0.0, 0.0, 32.901]], "sites_fractional": [["Ge", 0.0004, 0.9911, 0.4435], ["Ge", 0.2909, 0.2953, 0.435], ["Ge", 0.9865, 0.4992, 0.4367], ["Ge", 0.2867, 0.7748, 0.4307], ["Ge", 0.4771, 0.0131, 0.4273], ["Ge", 0.7351, 0.2255, 0.4235], ["Ge", 0.5268, 0.4882, 0.4398], ["Ge", 0.7561, 0.8034, 0.4281], ["Ge", 0.1312, 0.3901, 0.3933], ["Ge", 0.365, 0.144, 0.3853], ["Ge", 0.1268, 0.8768, 0.3918], ["Ge", 0.3983, 0.625, 0.3934], ["Ge", 0.6338, 0.3801, 0.3866], ["Ge", 0.8957, 0.118, 0.3896], ["Ge", 0.6165, 0.8983, 0.3832], ["Ge", 0.87, 0.6365, 0.3927], ["Ge", 0.0087, 0.2576, 0.348], ["Ge", 0.2466, 0.0024, 0.3462], ["Ge", 0.0021, 0.7517, 0.3477], ["Ge", 0.2594, 0.5079, 0.3486], ["Ge", 0.5035, 0.2559, 0.3446], ["Ge", 0.7586, 0.0098, 0.3441], ["Ge", 0.5047, 0.7519, 0.3456], ["Ge", 0.7561, 0.5083, 0.3462], ["Ge", 0.125, 0.125, 0.3021], ["Ge", 0.375, 0.375, 0.3021], ["Ge", 0.125, 0.625, 0.3021], ["Ge", 0.375, 0.875, 0.3021], ["Ge", 0.625, 0.125, 0.3021], ["Ge", 0.875, 0.375, 0.3021], ["Ge", 0.625, 0.625, 0.3021], ["Ge", 0.875, 0.875, 0.3021], ["Ge", 0.0, 0.0, 0.259], ["Ge", 0.25, 0.25, 0.259], ["Ge", 0.0, 0.5, 0.259], ["Ge", 0.25, 0.75, 0.259], ["Ge", 0.5, 0.0, 0.259], ["Ge", 0.75, 0.25, 0.259], ["Ge", 0.5, 0.5, 0.259], ["Ge", 0.75, 0.75, 0.259], ["Ge", 0.125, 0.375, 0.2158], ["Ge", 0.375, 0.125, 0.2158], ["Ge", 0.125, 0.875, 0.2158], ["Ge", 0.375, 0.625, 0.2158], ["Ge", 0.625, 0.375, 0.2158], ["Ge", 0.875, 0.125, 0.2158], ["Ge", 0.625, 0.875, 0.2158], ["Ge", 0.875, 0.625, 0.2158], ["Ge", 0.0, 0.25, 0.1726], ["Ge", 0.25, 0.0, 0.1726], ["Ge", 0.0, 0.75, 0.1726], ["Ge", 0.25, 0.5, 0.1726], ["Ge", 0.5, 0.25, 0.1726], ["Ge", 0.75, 0.0, 0.1726], ["Ge", 0.5, 0.75, 0.1726], ["Ge", 0.75, 0.5, 0.1726], ["Ge", 0.125, 0.125, 0.1295], ["Ge", 0.375, 0.375, 0.1295], ["Ge", 0.125, 0.625, 0.1295], ["Ge", 0.375, 0.875, 0.1295], ["Ge", 0.625, 0.125, 0.1295], ["Ge", 0.875, 0.375, 0.1295], ["Ge", 0.625, 0.625, 0.1295], ["Ge", 0.875, 0.875, 0.1295], ["Ge", 0.0088, 0.9958, 0.088], ["Ge", 0.2439, 0.2539, 0.0859], ["Ge", 0.9996, 0.5063, 0.0824], ["Ge", 0.2508, 0.7474, 0.0845], ["Ge", 0.5037, 0.9992, 0.0887], ["Ge", 0.7486, 0.2502, 0.087], ["Ge", 0.5013, 0.4991, 0.0842], ["Ge", 0.756, 0.7471, 0.0841], ["Ge", 0.1261, 0.3802, 0.0388], ["Ge", 0.3708, 0.1186, 0.0494], ["Ge", 0.1137, 0.8618, 0.0416], ["Ge", 0.3824, 0.6286, 0.0391], ["Ge", 0.6199, 0.3634, 0.0415], ["Ge", 0.8876, 0.1297, 0.05], ["Ge", 0.6404, 0.8899, 0.0461], ["Ge", 0.8799, 0.6329, 0.0344], ["Ge", 0.9761, 0.265, 0.0011], ["Ge", 0.2687, 0.9792, 0.0061], ["Ge", 0.9761, 0.7898, 0.9832], ["Ge", 0.2856, 0.4697, 0.9972], ["Ge", 0.4809, 0.2339, 0.0015], ["Ge", 0.7794, 0.0077, 0.0039], ["Ge", 0.507, 0.7826, 0.0035], ["Ge", 0.7538, 0.4807, 0.9995], ["O", 0.5029, 0.2422, 0.5256], ["O", 0.5704, 0.8651, 0.8105], ["O", 0.5999, 0.1383, 0.7687], ["Al", 0.8597, 0.1263, 0.6471], ["O", 0.1296, 0.6624, 0.5538], ["Al", 0.247, 0.1723, 0.5937], ["O", 0.9313, 0.5905, 0.7886], ["O", 0.2601, 0.2254, 0.4812], ["O", 0.4093, 0.9042, 0.9853], ["Al", 0.6225, 0.9793, 0.7763], ["Al", 0.8524, 0.3163, 0.4999], ["O", 0.0691, 0.3997, 0.67], ["O", 0.3791, 0.3475, 0.9904], ["Al", 0.4961, 0.2904, 0.5782], ["O", 0.1069, 0.2089, 0.5846], ["Al", 0.797, 0.725, 0.5659], ["O", 0.1426, 0.6844, 0.8091], ["O", 0.8068, 0.8527, 0.5304], ["O", 0.2513, 0.0278, 0.6164], ["O", 0.4103, 0.3876, 0.4528], ["O", 0.8516, 0.6253, 0.5235], ["O", 0.2658, 0.0526, 0.957], ["O", 0.5787, 0.1867, 0.602], ["O", 0.7227, 0.4474, 0.7802], ["Si", 0.5844, 0.4705, 0.7867], ["O", 0.4184, 0.2685, 0.7358], ["O", 0.4287, 0.9032, 0.5955], ["O", 0.6698, 0.2958, 0.9333], ["O", 0.6096, 0.1328, 0.4337], ["Al", 0.8346, 0.2555, 0.9328], ["Al", 0.3578, 0.7628, 0.8881], ["O", 0.7031, 0.7887, 0.684], ["O", 0.4942, 0.1436, 0.956], ["O", 0.0808, 0.9388, 0.8891], ["O", 0.0436, 0.6128, 0.6378], ["Al", 0.1824, 0.2377, 0.8471], ["Al", 0.3462, 0.423, 0.6246], ["O", 0.0521, 0.5629, 0.4786], ["O", 0.5543, 0.5932, 0.8097], ["O", 0.9771, 0.0283, 0.7446], ["Si", 0.9898, 0.7069, 0.8048], ["O", 0.7686, 0.942, 0.7669], ["O", 0.3163, 0.9055, 0.6827], ["Al", 0.8421, 0.3672, 0.5901], ["O", 0.2399, 0.8887, 0.5463], ["O", 0.8823, 0.4012, 0.9061], ["Al", 0.5993, 0.5563, 0.6095], ["O", 0.2626, 0.7183, 0.4787], ["O", 0.5612, 0.9958, 0.9077], ["Si", 0.9863, 0.1656, 0.5646], ["O", 0.7264, 0.1051, 0.9675], ["O", 0.5673, 0.2185, 0.8748], ["O", 0.8762, 0.9774, 0.6487], ["O", 0.98, 0.3563, 0.7543], ["O", 0.6782, 0.0269, 0.5091], ["Si", 0.9052, 0.946, 0.7754], ["O", 0.0389, 0.539, 0.8698], ["O", 0.21, 0.4714, 0.6121], ["Si", 0.4724, 0.3849, 0.7093], ["Al", 0.21, 0.0027, 0.9098], ["O", 0.9839, 0.0266, 0.5578], ["Al", 0.0757, 0.791, 0.9073], ["Al", 0.8049, 0.0383, 0.8563], ["O", 0.1392, 0.1887, 0.731], ["O", 0.3398, 0.9093, 0.9055], ["O", 0.9558, 0.1873, 0.6857], ["Al", 0.0784, 0.719, 0.6036], ["O", 0.0816, 0.1626, 0.8141], ["O", 0.8764, 0.9093, 0.979], ["O", 0.7213, 0.1629, 0.6628], ["O", 0.6588, 0.0509, 0.8336], ["Al", 0.7628, 0.5043, 0.9042], ["O", 0.8494, 0.3581, 0.9846], ["Al", 0.9531, 0.8878, 0.5424], ["Al", 0.6066, 0.9168, 0.8629], ["O", 0.0378, 0.8069, 0.506], ["Si", 0.9903, 0.4055, 0.8705], ["Si", 0.2081, 0.9333, 0.6542], ["O", 0.3515, 0.2799, 0.6012], ["O", 0.1117, 0.0119, 0.6782], ["O", 0.7221, 0.4162, 0.6214], ["Al", 0.5566, 0.1822, 0.8209], ["Si", 0.6764, 0.8872, 0.5127], ["O", 0.9727, 0.2026, 0.9528], ["Si", 0.5819, 0.3454, 0.8965], ["O", 0.5316, 0.7754, 0.8764], ["O", 0.2621, 0.4986, 0.9448], ["O", 0.4552, 0.396, 0.9114], ["Al", 0.0976, 0.2652, 0.774], ["O", 0.4899, 0.4472, 0.5971], ["Si", 0.0504, 0.0978, 0.7099], ["Al", 0.4968, 0.1229, 0.7278], ["O", 0.927, 0.0005, 0.8236], ["O", 0.5843, 0.834, 0.5439], ["O", 0.3523, 0.7513, 0.8324], ["Si", 0.601, 0.1135, 0.6431], ["Al", 0.604, 0.1475, 0.491], ["O", 0.7293, 0.2451, 0.4789], ["Al", 0.8767, 0.4461, 0.7857], ["Al", 0.7566, 0.8879, 0.6476], ["Al", 0.6363, 0.1325, 0.9227], ["O", 0.7828, 0.3958, 0.5398], ["O", 0.6975, 0.5318, 0.9522], ["O", 0.4624, 0.0682, 0.4796], ["O", 0.4963, 0.1272, 0.6757], ["Al", 0.5891, 0.6751, 0.9156], ["O", 0.2029, 0.7158, 0.8896], ["O", 0.7616, 0.894, 0.8752], ["O", 0.7291, 0.8023, 0.6048], ["O", 0.3093, 0.7939, 0.7584], ["O", 0.8254, 0.4115, 0.6942], ["O", 0.497, 0.9661, 0.7396], ["O", 0.1574, 0.8287, 0.6277], ["O", 0.6522, 0.4473, 0.8738], ["Al", 0.9622, 0.3447, 0.7001], ["O", 0.6814, 0.603, 0.5675], ["O", 0.2114, 0.1047, 0.8711], ["O", 0.5986, 0.3488, 0.6895], ["O", 0.6644, 0.8047, 0.4715], ["O", 0.9356, 0.7423, 0.9275], ["O", 0.7948, 0.1439, 0.8945], ["O", 0.6424, 0.5618, 0.6674], ["O", 0.0996, 0.3213, 0.8802], ["O", 0.3257, 0.0951, 0.5533], ["Al", 0.5717, 0.8462, 0.5971], ["O", 0.4917, 0.7276, 0.707], ["Al", 0.1733, 0.5952, 0.8569], ["O", 0.3836, 0.4288, 0.6756], ["Al", 0.0042, 0.6497, 0.5186], ["O", 0.9689, 0.8173, 0.7749], ["Al", 0.0934, 0.0195, 0.8385], ["O", 0.4042, 0.1594, 0.8144], ["O", 0.6187, 0.5163, 0.4821], ["Al", 0.1891, 0.7713, 0.52], ["O", 0.9563, 0.2348, 0.5236], ["O", 0.5186, 0.3524, 0.8077], ["Si", 0.3201, 0.9617, 0.5757], ["O", 0.2289, 0.3233, 0.801], ["O", 0.8808, 0.2085, 0.599], ["O", 0.921, 0.3738, 0.8298], ["O", 0.8727, 0.896, 0.4424], ["O", 0.1788, 0.9137, 0.8135], ["O", 0.8867, 0.3942, 0.4559], ["O", 0.3856, 0.89, 0.4403], ["Si", 0.2446, 0.797, 0.8004], ["Al", 0.7227, 0.5328, 0.5215], ["O", 0.5043, 0.4794, 0.7447], ["O", 0.2939, 0.5042, 0.8648], ["O", 0.1165, 0.8152, 0.9591], ["O", 0.9749, 0.434, 0.5963], ["Al", 0.8402, 0.7651, 0.8857], ["Al", 0.3739, 0.1621, 0.5081], ["Si", 0.0754, 0.4776, 0.629], ["Al", 0.4043, 0.8485, 0.7204], ["Si", 0.3587, 0.4999, 0.9082], ["Al", 0.5077, 0.7297, 0.8216], ["O", 0.4306, 0.6277, 0.9129], ["O", 0.7332, 0.655, 0.8906], ["O", 0.9568, 0.7514, 0.8507], ["O", 0.6242, 0.9716, 0.6325], ["Al", 0.432, 0.9995, 0.9398], ["O", 0.9471, 0.771, 0.5798], ["Si", 0.5938, 0.704, 0.6752], ["O", 0.5878, 0.7564, 0.9596], ["Al", 0.379, 0.2889, 0.789], ["Si", 0.7051, 0.426, 0.6711], ["O", 0.5409, 0.7029, 0.6271]]}, "structure_after_r2scan": {"lattice_angstrom": [[11.361, 0.0, 0.0], [0.0, 11.361, 0.0], [0.0, 0.0, 32.901]], "sites_fractional": [["Ge", 0.9903, 0.9808, 0.4487], ["Ge", 0.284, 0.2806, 0.4345], ["Ge", 0.98, 0.4847, 0.4379], ["Ge", 0.2747, 0.7658, 0.4297], ["Ge", 0.4739, 0.0027, 0.4258], ["Ge", 0.7285, 0.2146, 0.424], ["Ge", 0.5174, 0.475, 0.4394], ["Ge", 0.7513, 0.7901, 0.4285], ["Ge", 0.1264, 0.3819, 0.3934], ["Ge", 0.363, 0.1361, 0.3841], ["Ge", 0.116, 0.879, 0.3913], ["Ge", 0.3911, 0.6176, 0.3923], ["Ge", 0.6315, 0.3734, 0.3861], ["Ge", 0.894, 0.1105, 0.3899], ["Ge", 0.6164, 0.8883, 0.3833], ["Ge", 0.8687, 0.627, 0.3935], ["Ge", 0.0035, 0.252, 0.3478], ["Ge", 0.2425, 0.9966, 0.3459], ["Ge", 0.9988, 0.7485, 0.3481], ["Ge", 0.2543, 0.5018, 0.3483], ["Ge", 0.5001, 0.2518, 0.3446], ["Ge", 0.755, 0.0063, 0.3448], ["Ge", 0.5001, 0.7477, 0.3455], ["Ge", 0.7534, 0.5045, 0.3461], ["Ge", 0.125, 0.125, 0.3021], ["Ge", 0.375, 0.375, 0.3021], ["Ge", 0.125, 0.625, 0.3021], ["Ge", 0.375, 0.875, 0.3021], ["Ge", 0.625, 0.125, 0.3021], ["Ge", 0.875, 0.375, 0.3021], ["Ge", 0.625, 0.625, 0.3021], ["Ge", 0.875, 0.875, 0.3021], ["Ge", 0.0, 0.0, 0.259], ["Ge", 0.25, 0.25, 0.259], ["Ge", 0.0, 0.5, 0.259], ["Ge", 0.25, 0.75, 0.259], ["Ge", 0.5, 0.0, 0.259], ["Ge", 0.75, 0.25, 0.259], ["Ge", 0.5, 0.5, 0.259], ["Ge", 0.75, 0.75, 0.259], ["Ge", 0.125, 0.375, 0.2158], ["Ge", 0.375, 0.125, 0.2158], ["Ge", 0.125, 0.875, 0.2158], ["Ge", 0.375, 0.625, 0.2158], ["Ge", 0.625, 0.375, 0.2158], ["Ge", 0.875, 0.125, 0.2158], ["Ge", 0.625, 0.875, 0.2158], ["Ge", 0.875, 0.625, 0.2158], ["Ge", 0.0, 0.25, 0.1726], ["Ge", 0.25, 0.0, 0.1726], ["Ge", 0.0, 0.75, 0.1726], ["Ge", 0.25, 0.5, 0.1726], ["Ge", 0.5, 0.25, 0.1726], ["Ge", 0.75, 0.0, 0.1726], ["Ge", 0.5, 0.75, 0.1726], ["Ge", 0.75, 0.5, 0.1726], ["Ge", 0.125, 0.125, 0.1295], ["Ge", 0.375, 0.375, 0.1295], ["Ge", 0.125, 0.625, 0.1295], ["Ge", 0.375, 0.875, 0.1295], ["Ge", 0.625, 0.125, 0.1295], ["Ge", 0.875, 0.375, 0.1295], ["Ge", 0.625, 0.625, 0.1295], ["Ge", 0.875, 0.875, 0.1295], ["Ge", 0.008, 0.9944, 0.0878], ["Ge", 0.2431, 0.2529, 0.0864], ["Ge", 0.9979, 0.506, 0.0823], ["Ge", 0.2496, 0.7452, 0.0844], ["Ge", 0.5032, 0.998, 0.0887], ["Ge", 0.7481, 0.2497, 0.088], ["Ge", 0.4998, 0.4968, 0.0844], ["Ge", 0.7558, 0.746, 0.084], ["Ge", 0.1188, 0.372, 0.0386], ["Ge", 0.3674, 0.1158, 0.0497], ["Ge", 0.1124, 0.8602, 0.0408], ["Ge", 0.376, 0.6215, 0.0386], ["Ge", 0.6139, 0.3548, 0.0423], ["Ge", 0.8805, 0.124, 0.0504], ["Ge", 0.6339, 0.8838, 0.0449], ["Ge", 0.8765, 0.6293, 0.0329], ["Ge", 0.9669, 0.2546, 0.0006], ["Ge", 0.2648, 0.9768, 0.007], ["Ge", 0.9747, 0.7973, 0.9816], ["Ge", 0.2784, 0.4595, 0.998], ["Ge", 0.4756, 0.2262, 0.0006], ["Ge", 0.7706, 0.0048, 0.0039], ["Ge", 0.4971, 0.7753, 0.0035], ["Ge", 0.7487, 0.4695, 0.002], ["O", 0.4934, 0.2215, 0.5257], ["O", 0.552, 0.8442, 0.8105], ["O", 0.5815, 0.1167, 0.7681], ["Al", 0.8424, 0.1032, 0.6479], ["O", 0.1198, 0.6422, 0.5545], ["Al", 0.2333, 0.1498, 0.5931], ["O", 0.9088, 0.5668, 0.7923], ["O", 0.2543, 0.2072, 0.4802], ["O", 0.3989, 0.8973, 0.9859], ["Al", 0.6024, 0.9576, 0.7761], ["Al", 0.8453, 0.2986, 0.5006], ["O", 0.0494, 0.3775, 0.6716], ["O", 0.3842, 0.3484, 0.9907], ["Al", 0.4828, 0.2674, 0.5786], ["O", 0.0924, 0.1856, 0.5859], ["Al", 0.7819, 0.702, 0.5659], ["O", 0.1211, 0.663, 0.81], ["O", 0.7946, 0.8313, 0.5311], ["O", 0.2397, 0.0063, 0.6162], ["O", 0.4036, 0.3725, 0.4511], ["O", 0.838, 0.6031, 0.5235], ["O", 0.2526, 0.0413, 0.9569], ["O", 0.5611, 0.1593, 0.6017], ["O", 0.7011, 0.4251, 0.7814], ["Si", 0.5624, 0.4494, 0.7872], ["O", 0.3982, 0.2452, 0.7363], ["O", 0.4135, 0.8774, 0.5948], ["O", 0.6497, 0.2809, 0.9328], ["O", 0.6018, 0.1234, 0.433], ["Al", 0.8135, 0.231, 0.9355], ["Al", 0.3354, 0.7438, 0.8887], ["O", 0.6883, 0.7618, 0.6836], ["O", 0.4803, 0.1308, 0.9558], ["O", 0.0503, 0.9194, 0.8846], ["O", 0.0348, 0.5918, 0.6394], ["Al", 0.1615, 0.2109, 0.8504], ["Al", 0.3303, 0.3984, 0.6247], ["O", 0.0444, 0.5465, 0.4804], ["O", 0.5317, 0.5731, 0.8096], ["O", 0.9611, 0.9968, 0.7432], ["Si", 0.9685, 0.6838, 0.8073], ["O", 0.7471, 0.9216, 0.7642], ["O", 0.2961, 0.8842, 0.6834], ["Al", 0.8263, 0.3451, 0.5914], ["O", 0.2222, 0.8699, 0.5467], ["O", 0.861, 0.3796, 0.9074], ["Al", 0.5837, 0.5327, 0.6096], ["O", 0.255, 0.7118, 0.4782], ["O", 0.5403, 0.9806, 0.907], ["Si", 0.9715, 0.1433, 0.5659], ["O", 0.7167, 0.1017, 0.9667], ["O", 0.5518, 0.2019, 0.8737], ["O", 0.8592, 0.9546, 0.649], ["O", 0.9596, 0.3349, 0.7559], ["O", 0.6721, 0.0082, 0.507], ["Si", 0.8826, 0.9232, 0.7751], ["O", 0.0182, 0.5147, 0.8705], ["O", 0.1926, 0.4439, 0.6127], ["Si", 0.4529, 0.361, 0.7099], ["Al", 0.1749, 0.9699, 0.9152], ["O", 0.9674, 0.0041, 0.5598], ["Al", 0.0507, 0.7731, 0.9018], ["Al", 0.786, 0.0184, 0.8563], ["O", 0.1177, 0.166, 0.7333], ["O", 0.3163, 0.8878, 0.907], ["O", 0.9353, 0.1653, 0.6872], ["Al", 0.0662, 0.6963, 0.6043], ["O", 0.0614, 0.1404, 0.8159], ["O", 0.8678, 0.9099, 0.9778], ["O", 0.7036, 0.1398, 0.6628], ["O", 0.6403, 0.0299, 0.8332], ["Al", 0.7428, 0.4839, 0.9069], ["O", 0.8368, 0.3424, 0.9859], ["Al", 0.9403, 0.8653, 0.5438], ["Al", 0.5866, 0.8979, 0.8629], ["O", 0.0242, 0.786, 0.5068], ["Si", 0.9683, 0.3815, 0.872], ["Si", 0.1906, 0.915, 0.6542], ["O", 0.3378, 0.2566, 0.6007], ["O", 0.0969, 0.9999, 0.6767], ["O", 0.7036, 0.3922, 0.6217], ["Al", 0.5391, 0.1603, 0.8205], ["Si", 0.6665, 0.8691, 0.5124], ["O", 0.957, 0.1853, 0.9535], ["Si", 0.5616, 0.3285, 0.896], ["O", 0.5115, 0.7575, 0.8762], ["O", 0.2457, 0.4823, 0.9457], ["O", 0.4324, 0.3733, 0.91], ["Al", 0.0771, 0.2435, 0.7762], ["O", 0.4741, 0.4241, 0.5973], ["Si", 0.0315, 0.0759, 0.7105], ["Al", 0.4768, 0.0999, 0.728], ["O", 0.9027, 0.9816, 0.8218], ["O", 0.5716, 0.8188, 0.5432], ["O", 0.331, 0.7316, 0.833], ["Si", 0.5836, 0.0887, 0.6434], ["Al", 0.5963, 0.1306, 0.4908], ["O", 0.7217, 0.2294, 0.4794], ["Al", 0.8551, 0.4224, 0.7877], ["Al", 0.7407, 0.8636, 0.6479], ["Al", 0.6174, 0.117, 0.9218], ["O", 0.7719, 0.3746, 0.5406], ["O", 0.6853, 0.514, 0.9554], ["O", 0.4555, 0.0496, 0.4787], ["O", 0.4787, 0.1028, 0.6759], ["Al", 0.5686, 0.6591, 0.9152], ["O", 0.1806, 0.6936, 0.8899], ["O", 0.7423, 0.8745, 0.8758], ["O", 0.7146, 0.7801, 0.6044], ["O", 0.2914, 0.7674, 0.7584], ["O", 0.8059, 0.3886, 0.6945], ["O", 0.4762, 0.9436, 0.7399], ["O", 0.1374, 0.8113, 0.6279], ["O", 0.6296, 0.4356, 0.8754], ["Al", 0.9423, 0.3223, 0.7018], ["O", 0.6666, 0.5802, 0.5677], ["O", 0.188, 0.0776, 0.8748], ["O", 0.5791, 0.3247, 0.6899], ["O", 0.6563, 0.7867, 0.4711], ["O", 0.922, 0.7307, 0.9304], ["O", 0.7748, 0.1244, 0.8944], ["O", 0.623, 0.5375, 0.6674], ["O", 0.0777, 0.298, 0.8819], ["O", 0.3136, 0.0731, 0.5526], ["Al", 0.5575, 0.8236, 0.5966], ["O", 0.473, 0.7061, 0.7058], ["Al", 0.1521, 0.5717, 0.8576], ["O", 0.3648, 0.4043, 0.6758], ["Al", 0.9907, 0.63, 0.5206], ["O", 0.9415, 0.7922, 0.7775], ["Al", 0.0768, 0.9978, 0.8382], ["O", 0.3876, 0.1341, 0.8144], ["O", 0.6083, 0.4977, 0.4822], ["Al", 0.176, 0.7515, 0.5201], ["O", 0.9449, 0.212, 0.5246], ["O", 0.4964, 0.3315, 0.8079], ["Si", 0.3066, 0.9401, 0.5755], ["O", 0.2092, 0.2978, 0.8034], ["O", 0.8659, 0.1873, 0.5999], ["O", 0.8991, 0.3479, 0.8313], ["O", 0.8633, 0.8878, 0.4423], ["O", 0.1589, 0.8925, 0.8113], ["O", 0.8818, 0.3766, 0.4566], ["O", 0.3772, 0.8796, 0.4325], ["Si", 0.2247, 0.7745, 0.8001], ["Al", 0.7102, 0.5104, 0.5221], ["O", 0.4852, 0.4572, 0.7446], ["O", 0.2735, 0.4834, 0.8651], ["O", 0.1054, 0.8384, 0.9505], ["O", 0.9569, 0.4156, 0.598], ["Al", 0.8206, 0.7476, 0.8891], ["Al", 0.3655, 0.1413, 0.5077], ["Si", 0.0596, 0.4549, 0.6306], ["Al", 0.3851, 0.8253, 0.7205], ["Si", 0.3396, 0.4805, 0.9083], ["Al", 0.4864, 0.7103, 0.8217], ["O", 0.412, 0.6081, 0.9126], ["O", 0.7157, 0.6366, 0.8933], ["O", 0.9411, 0.7278, 0.8545], ["O", 0.6072, 0.9465, 0.6331], ["Al", 0.4085, 0.9881, 0.9382], ["O", 0.9339, 0.7431, 0.5793], ["Si", 0.5765, 0.6806, 0.6748], ["O", 0.57, 0.7427, 0.9586], ["Al", 0.3576, 0.264, 0.7899], ["Si", 0.6854, 0.402, 0.6715], ["O", 0.526, 0.6798, 0.6264]]}, "definitions": "The barrier for holes is the channel's valence edge less the insulator's, and that for electrons is the insulator's conduction edge less the channel's. By our own rule, the glass's valence edge passes over one filled level for every 20 anions, which in oxides usually puts it 0.2 to 0.7 eV under the highest, and with nitrogen can put it further. Its conduction edge passes over up to as many empty levels that are spread over fewer than ten atoms.", "run_times": ["r²SCAN and HSE06 on the channel's crystal in our DFT code (8 atoms): 44 s on 16 vCPUs (Intel Xeon).", "melt, quench and vibrations of the glass with PET-MAD, 6 runs (122 atoms): 1,939 to 2,261 s each on 4 vCPUs (AMD EPYC, Intel Xeon).", "r²SCAN relaxation of the glass in our DFT code, 6 runs (122 atoms): 97 to 336 s each on 16 vCPUs (AMD EPYC, Intel Xeon).", "levels of the glass in our DFT code, once with HSE06 and twice with dielectric-dependent PBE0, 6 runs (122 atoms): 254 to 381 s each on 16 vCPUs (Intel Xeon).", "melt and quench of the insulator on the channel with PET-MAD, 10 runs (255 atoms): 656 to 3,814 s each on 16 vCPUs (AMD EPYC, Intel Xeon).", "r²SCAN relaxation of the stack in our DFT code, 10 runs (255 atoms): 214 to 877 s each on 16 vCPUs (AMD EPYC, Intel Xeon)."]}